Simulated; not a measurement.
{"film": "amorphous In–Ga–Zn oxide (In:Ga:Zn = 1:2:1)", "defect": "an oxygen vacancy", "method": "Plane-wave PAW DFT in VASP 6.6.1, with the potentials In_d, Ga_d_GW, Zn, O and H, at 450 eV, in a periodic amorphous cell of about 72 metal atoms, made self-consistent at the one k-point (¼, ¼, ¼). Each run begins with a rough one in PBEsol, which in a charged cell gives a BRMIX warning, as it starts from neutral atoms. Every run is a single point at a structure that r²SCAN relaxed in our DFT code, in a cell that a learned potential had quenched. A defect's structure is a minimum from a search about one site. It needn't be the lowest there, nor its charge the stable one. The cell has one defect for about 100 O, and a uniform background cancels any charge. Its O are matched to the perfect film's by the least movement, which also names any vacant site, and a distance from the defect is from the nearest of that site and its H. The O K edge is the absorption of X-rays by one O's 1s electron, in the dipole approximation, as the mean of three polarisations. The cell is made self-consistent, without spin, with a whole 1s electron or half of one taken from that O and from the cell, in the meta-GGA r²SCAN or LAK. With that density held, the empty levels are found at four special k-points. A line's energy is its level, plus the cost in total energy of the whole hole in the same functional, plus one constant for each method, which puts crystalline ZnO's highest peak at 537.6 eV, the median of seven published spectra, which span 1.1 eV. Lines are Gaussians, 1 eV wide at half height, and there are no vibrations or excitations of a second electron. Everything is for 528 to 548 eV. The edge is where the cross-section first reaches 0.25 Mb, the mean energy is weighted by it, and a peak is a maximum that stands out by 3% of the highest. An initial-state shift is the depth of r²SCAN's 1s level with no hole, less the mean in the perfect cell. For that, the levels of the half of the atoms that lie furthest from the defect are aligned with the perfect cell's. The O is the hydroxyl's, or at a vacancy the one within 4 Å whose level the vacancy changes most, up or down. It's compared with the O at the same site of the perfect film. A film's spectrum would be the mean over all its O. The initial-state shifts aren't corrected for the charged defect's periodic images or background. In, Ga and Zn count as bonded to O within 2.65, 2.35 and 2.5 Å, and to H within 2.45, 2.2 and 2.25, and H to O within 1.3.", "film's_making": "The film is modelled by 8 cubic, periodic and stoichiometric cells of 171 atoms, with no surface and no hydrogen of their own. A learned potential cooled each from a melt, at 10 K/ps from 1,900 to 700 K, at no pressure. r²SCAN relaxed the cells to zero pressure, though a cube keeps a shear stress of about 1 GPa, and aged them: it put a vacancy (neutral, and +2) or a proton at each O, or a hydride beside each metal atom, relaxed, undid that and relaxed again, and kept any form that was over 0.04 eV lower with no O–O or metal–metal bond. A wider search can still find lower ones. A sputtered or ALD film isn't made so, and its structure may differ.", "known_errors": "At three sites in r²SCAN with a whole hole, a 3×3×3 mesh in place of the four k-points changed the cross-section by 1% on average, and moved the edge and peaks by at most 0.1 eV, though a faint peak can come or go. No larger cell was tried, and no second code has repeated a spectrum.", "lab_check": "Six measured peaks of crystalline β-Ga₂O₃, In₂O₃ and Mg(OH)₂ were compared with our nearest ones. On the scale that we had fixed beforehand, from the highest peaks of ZnO and MgO, r²SCAN's with a whole hole were 1.0 eV off on average, or 30% of the peaks' spacing, which misses our bar of 15%. That matched different peaks of MgO, so after seeing the spectra we set the scale here on ZnO alone. On it the miss is 0.5 eV (15%) with a whole hole in either functional, which is no fresh test. Half a hole does as well on the oxides, but gives no separate first peak in the hydroxide. The heights weren't checked, and we found no measured spectrum of a film like these or of a defect.", "series": "O K edges: oxygen vacancies in amorphous In–Ga–Zn oxide (In:Ga:Zn = 1:2:1)", "cell": {"name": "cell 3, site 118", "atoms_with_no_defect": "In18 Ga36 Zn18 O99", "side_Å": 12.83, "film's_density_g/cm³": 5.66}, "charge": "+2", "metals_about_the_vacant_site_in_the_perfect_film": "InGaZn", "atoms_within_4_Å_of_the_defect_or_described_below,_by_their_numbers_in_this_cell,_xyz_in_Å": "the vacant site: 0.00 0.00 0.00; Zn 62: -1.74 -0.42 1.18; O 87: -2.39 1.10 -0.54; Ga 49: 1.51 0.04 -2.29; O 96: 0.19 0.92 2.62; O 105: -0.58 -1.77 2.16; O 110: 1.86 -1.55 -1.53; In 13: 1.16 2.62 -0.07; O 97: 2.28 1.26 -1.21; O 160: -0.12 0.54 -2.95; O 164: -2.97 -1.55 0.23; Zn 69: 0.64 -3.08 1.38; O 86: -0.25 3.07 -1.60; Ga 32: 0.40 -0.72 3.39; Ga 52: -1.97 2.46 -1.74; O 127: 3.48 -0.34 0.97; Zn 54: -3.38 -0.40 -1.30; O 159: -2.75 0.79 2.27; O 165: -0.13 3.54 1.20; O 140: -0.34 -3.77 -0.28; O 84: 2.49 -2.86 0.79; O 130: 2.58 2.48 1.51; Ga 44: -1.09 -0.79 -3.68", "about_this_form": ["The film doesn't go back once this defect is undone, so its changes include a lasting rearrangement."], "O": "atom 97", "is": "the most changed O within 4 Å", "neighbours_(and_how_many_O_each_metal_has)": "Ga at 1.81 Å (4 O), In at 2.10 Å (5 O), In at 2.19 Å (6 O)", "from_the_defect_Å": 2.87, "in_the_perfect_film": "Ga at 1.86 Å (4 O), In at 2.16 Å (6 O), In at 2.17 Å (6 O)", "moved_from_there_Å": 0.13, "initial-state_shift_in_r²SCAN_eV": 0.1, "of_which_the_change_from_the_perfect_film_eV": 0.49, "absorption_in_the_perfect_film": {"cross-section_in_Mb_at_every_0.5_eV_from_528_eV": {"r²SCAN, whole hole": "0.00 0.00 0.00 0.00 0.00 0.01 0.03 0.10 0.22 0.43 0.72 0.94 0.94 0.94 0.98 0.87 0.73 0.62 0.54 0.61 0.80 0.94 0.92 0.86 0.76 0.56 0.44 0.41 0.37 0.32 0.30 0.32 0.34 0.35 0.35 0.35 0.34 0.33 0.29 0.28 0.30", "r²SCAN, half a hole": "0.00 0.00 0.00 0.00 0.01 0.03 0.07 0.14 0.25 0.41 0.65 0.83 0.91 0.97 0.99 0.92 0.79 0.66 0.63 0.74 0.96 1.13 1.16 1.18 1.00 0.75 0.64 0.57 0.47 0.41 0.43 0.43 0.42 0.41 0.41 0.41 0.40 0.35 0.33 0.34 0.34", "LAK, whole hole": "0.00 0.00 0.00 0.00 0.00 0.01 0.03 0.10 0.22 0.43 0.70 0.91 0.92 0.94 1.00 0.87 0.71 0.58 0.50 0.56 0.75 0.89 0.88 0.83 0.75 0.56 0.44 0.41 0.37 0.32 0.30 0.32 0.33 0.34 0.35 0.35 0.33 0.32 0.28 0.27 0.29"}, "peaks_in_eV_(and_Mb)": {"r²SCAN, whole hole": "533.7 (0.96), 534.9 (0.98), 538.6 (0.95), 544.8 (0.35)", "r²SCAN, half a hole": "534.9 (1.00), 539.4 (1.19)", "LAK, whole hole": "534.9 (1.00), 538.7 (0.90), 545.1 (0.35)"}, "edge_eV": {"r²SCAN, whole hole": 532.07, "r²SCAN, half a hole": 532.01, "LAK, whole hole": 532.08}, "mean_energy_eV": {"r²SCAN, whole hole": 538.46, "r²SCAN, half a hole": 538.77, "LAK, whole hole": 538.46}}, "absorption_with_the_defect": {"cross-section_in_Mb_at_every_0.5_eV_from_528_eV": {"r²SCAN, whole hole": "0.00 0.00 0.00 0.00 0.00 0.01 0.05 0.15 0.32 0.54 0.72 0.82 0.96 0.99 0.93 0.85 0.73 0.60 0.51 0.49 0.53 0.70 0.88 0.92 0.80 0.66 0.56 0.51 0.46 0.41 0.35 0.30 0.29 0.32 0.34 0.34 0.33 0.28 0.23 0.22 0.25", "r²SCAN, half a hole": "0.00 0.00 0.00 0.00 0.00 0.02 0.07 0.17 0.33 0.51 0.64 0.73 0.89 1.04 1.07 1.02 0.87 0.68 0.56 0.52 0.62 0.87 1.09 1.10 0.99 0.88 0.77 0.68 0.62 0.54 0.44 0.39 0.40 0.41 0.43 0.42 0.36 0.28 0.25 0.27 0.31", "LAK, whole hole": "0.00 0.00 0.00 0.00 0.00 0.02 0.09 0.20 0.36 0.54 0.66 0.74 0.89 0.94 0.93 0.86 0.72 0.57 0.49 0.47 0.52 0.68 0.84 0.88 0.77 0.65 0.57 0.50 0.46 0.41 0.35 0.30 0.29 0.31 0.32 0.32 0.31 0.26 0.22 0.22 0.25"}, "peaks_in_eV_(and_Mb)": {"r²SCAN, whole hole": "534.3 (1.00), 539.3 (0.92), 545.5 (0.34)", "r²SCAN, half a hole": "534.9 (1.07), 539.2 (1.13), 545.1 (0.43)", "LAK, whole hole": "534.4 (0.94), 539.4 (0.88), 545.4 (0.32)"}, "edge_eV": {"r²SCAN, whole hole": 531.83, "r²SCAN, half a hole": 531.77, "LAK, whole hole": 531.68}, "mean_energy_eV": {"r²SCAN, whole hole": 538.37, "r²SCAN, half a hole": 538.7, "LAK, whole hole": 538.34}}, "change_from_the_perfect_film_eV": {"edge": {"r²SCAN, whole hole": -0.24, "r²SCAN, half a hole": -0.24, "LAK, whole hole": -0.4}, "mean energy": {"r²SCAN, whole hole": -0.09, "r²SCAN, half a hole": -0.08, "LAK, whole hole": -0.12}}, "run_times": ["r²SCAN ground state, with core levels and field gradients, in VASP, 2 runs (170 to 171 atoms): 737 to 829 s each on 16 vCPUs (AMD EPYC, Intel Xeon).", "r²SCAN single point with a core hole, and its absorption at that density, in VASP, 2 runs (170 to 171 atoms): 1,538 to 2,844 s each on 16 vCPUs (AMD EPYC).", "r²SCAN single point with half a core hole, and its absorption at that density, in VASP, 2 runs (170 to 171 atoms): 1,910 to 2,204 s each on 16 vCPUs (AMD EPYC, Intel Xeon).", "LAK single point with a core hole, and its absorption at that density, in VASP, 2 runs (170 to 171 atoms): 2,617 to 3,010 s each on 16 vCPUs (AMD EPYC, Intel Xeon).", "LAK ground state, with core levels and field gradients, in VASP, 2 runs (170 to 171 atoms): 517 to 876 s each on 16 vCPUs (Intel Xeon)."]}